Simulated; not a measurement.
{"what": "Modifying a surface, as before an etch: added F, on a rearranged form of bare C54-TiSi₂(001)", "coverage": "18 F atoms in the cell, which is 11.5 per nm², or 9/4 for each (1×1) cell of the unreconstructed face", "series": "The coverage changes, through 1, 6, 8, 12, 18, 24, 36 and 48 in the cell.", "method": "Plane-wave PAW DFT in our DFT code, with a smooth cutoff centred on 570 eV, a Γ-centred 3×3 mesh, a dipole correction, and Gaussian smearing of 0.2 eV, extrapolated to zero. Slabs and gases were relaxed in r²SCAN+rVV10. RPBE and rev-vdW-DF2 are single points on the r²SCAN+rVV10 structures and lattice, and of those only rev-vdW-DF2 has dispersion. The cell keeps the untreated lattice, so a modified layer can be strained. Energies have no zero-point, thermal or spin–orbit terms, and none is a barrier. Each slab's energy had a search for lower electronic states, spin-polarised ones included. Each gas is the lowest of a few shapes, in each functional's own lowest spin, which needn't be the measured ground state.", "starting_surface": "Ti₃₂Si₆₄, over 156.7 Å². The slab was cut from the bulk crystal, with 4 atomic layers. The lowest 2 are held at the bulk's places. This four-layer slab takes a slight (2×1) distortion, which is calculated and not a measured one. All that, and any count in its name, describes the surface as it was first made. A further search with nothing added, on learned potentials and then in DFT, found a rearranged form, which is the start here. Its energy against the first, in eV a cell, is -1.05 in r²SCAN+rVV10, -0.67 in RPBE and -0.69 in rev-vdW-DF2. Back bonds broken: 12 Si–Ti and 5 Si–Si. New ones: 1 Ti–Ti, 6 Si–Si and 7 Si–Ti. Atoms other than H, N, O, S and halogens that lie over 1.2 Å from the first places that they best match: 5 Si (up to 3.8 Å; 1 lifted, by up to 1.5) and 2 Ti (up to 3.9 Å). Its top, from which heights count, lies 1.5 Å above the first form's. A real surface needn't have this form.", "search": "Basin hopping with short anneals, on the learned potentials PET-MAD-XS and PET-MAD-S (1.6), which have no spin, tried 10,340 structures, with the added atoms on the surface, in its bonds and beneath it. From the lowest, 200 more were tried on another learned potential. The lowest from a search that began on the surface as it was first made was a start and a candidate too. The lowest structures at a neighbouring coverage (after a further search) and with other added elements were also tried here, first on a learned potential. The surface's own atoms could move, but none was added or lost. A structure didn't count if a molecule had come off, if two like added atoms had bonded, if one lay among the held atoms, or if it stood over 6 Å above the starting top. DFT calculated 21 of them and relaxed 9, with PET-MAD-S choosing the optimiser's steps. DFT ranked them without spin, apart from the few that had a search for lower states, and then tried 19 of the others again with spin. The lowest in this cell needn't be the real surface's form, nor one that it can reach.", "known_errors": "This surface's values haven't been checked against measurements. On elemental metals, r²SCAN+rVV10 overbound 14 measured adatoms by a mean 12% of their bonds (0.41 eV), and RPBE erred by 5%. Against nine measured enthalpies of reactions among main-group gases, the bare electronic energies were off by a mean 2% (0.16 eV) in r²SCAN+rVV10, 8% in RPBE, 5% in rev-vdW-DF2 and 2% in HSE06. Against four of tungsten's fluorides, which also lack spin–orbit coupling, r²SCAN+rVV10 overbound by a mean 7% (0.9 eV). Removal energies haven't been checked against measurements, and aren't etch rates. They can jump by several eV between coverages, with how well the hole heals. Of about 1,600 whose remaining atoms another calculation also reached, a fifth were over 10% lower with the rest in its lowest known form. RPBE's removal energies can be far below the others'. In one test each on Si, TiN and HfO₂, relaxing the slabs in RPBE at its own volume raised them by 1, 5 and 19% (up to 0.65 eV), which closed under a fifth of that difference. A second search, twice as hard and from another seed, ended over 0.05 eV a cell above or below the first in 3 of 78 plain overlayers, and in 33 of 76 rebuilt layers. Those 33 differed by a median 3% of the mean reaction energy (0.04 eV), and four by over 10%. On the same structures and one k-point, VASP differed from our DFT code by a mean 0.7% in both 173 reaction energies (0.01 eV) and 100 removal energies (0.03 eV). Lower structures can still have been missed. A rebuilt layer's shift of levels depends on the structure that its search ended in, which all the methods share. In 76 such layers a second search moved it by a mean 22% (0.24 eV) in r²SCAN+rVV10, and by up to 2 eV, with a change of sign. It moved 78 plain overlayers' shifts by a mean 4%, and seven of those by 0.05 to 0.5 eV.", "lowest_structure_in_r²SCAN+rVV10": "Back bonds broken in the cell: 40. Added atoms that lie beneath a neighbour: 5. Atoms other than H, N, O, S and halogens that lie over 1.2 Å from the starting places that they best match: 11 Si (up to 3.6 Å; 3 lifted by over 1.5 Å, and at most 3.1) and 3 Ti (up to 4.4 Å). With so many moved, another matching of the atoms could give far fewer broken and new bonds. New bonds among the surface's own atoms: 2 Ti–Ti, 14 Si–Ti and 13 Si–Si.", "reaction_energies_eV (negative is downhill)": [{"reaction": "1/2 F₂(g) → F(surface)", "mean_from_the_starting_surface": {"r²SCAN+rVV10": -4.43, "RPBE": -3.84, "rev-vdW-DF2": -4.16}, "methods_on_its_sign": "they agree", "mean_from_12_to_18_in_the_cell": {"r²SCAN+rVV10": -4.36, "RPBE": -3.77, "rev-vdW-DF2": -4.05}}, {"reaction": "F(g) → F(surface)", "mean_from_the_starting_surface": {"r²SCAN+rVV10": -5.29, "RPBE": -4.82, "rev-vdW-DF2": -5.34}, "methods_on_its_sign": "they agree"}, {"reaction": "HF(g) → F(surface) + 1/2 H₂(g)", "mean_from_the_starting_surface": {"r²SCAN+rVV10": -1.61, "RPBE": -1.14, "rev-vdW-DF2": -1.45}, "methods_on_its_sign": "they agree"}], "taking_off_an_atom": {"about": "The energy to take one atom of the surface into the gas, alone or with ligands from within 5 Å. PET-MAD-S ranked up to 12 unlike atoms that have enough within that reach, mostly with only their own and the nearest others, and DFT relaxed what the easiest of those left behind. That had no further search, so each value is an upper bound on its reaction's energy in this cell. A lone atom was taken from a modified site. Bonds and moves are net changes, since a like atom can drop into the hole. Only these products were tried.", "from_this_surface": [{"leaves_as": "Ti(g)", "its_unpaired_electrons_in_r²SCAN+rVV10": 4, "energy_eV": {"r²SCAN+rVV10": 7.23, "RPBE": 6.61, "rev-vdW-DF2": 7.44}, "methods_on_the_sign": "they agree", "bonds_cut": {"Si–Ti": 6, "Ti–F": 2}, "net_bonds_gained_by_the_rest": {"Si–Si": 1}, "atoms_tried": 6, "largest_move_of_the_rest_Å": 0.57}, {"leaves_as": "TiF₄(g)", "its_unpaired_electrons_in_r²SCAN+rVV10": 0, "energy_eV": {"r²SCAN+rVV10": 3.96, "RPBE": 1.69, "rev-vdW-DF2": 3.09}, "methods_on_the_sign": "they agree", "bonds_cut": {"Ti–Ti": 1, "Si–Ti": 6, "Ti–F": 4, "Si–F": 3}, "net_bonds_gained_by_the_rest": {"Si–Ti": 1}, "its_ligands": "It had 2 of its 4 ligands, but by the net change it left 1 of those behind, and took 3 from other atoms.", "atoms_tried": 5, "largest_move_of_the_rest_Å": 1.44}, {"leaves_as": "SiF₄(g)", "its_unpaired_electrons_in_r²SCAN+rVV10": 0, "energy_eV": {"r²SCAN+rVV10": 0.66, "RPBE": -0.48, "rev-vdW-DF2": 0.35}, "methods_on_the_sign": "they disagree, though the two with dispersion agree", "bonds_cut": {"Si–F": 1, "Ti–F": 1}, "net_bonds_gained_by_the_rest": {"Ti–F": 1}, "its_ligands": "It had 4 of its 4 ligands already.", "atoms_tried": 12, "largest_move_of_the_rest_Å": 1.44}], "from_the_starting_surface": [{"leaves_as": "Ti(g)", "its_unpaired_electrons_in_r²SCAN+rVV10": 4, "energy_eV": {"r²SCAN+rVV10": 6.74, "RPBE": 6.46, "rev-vdW-DF2": 7.1}, "methods_on_the_sign": "they agree", "bonds_cut": {"Ti–Ti": 1, "Si–Ti": 6}, "atoms_tried": 8, "largest_move_of_the_rest_Å": 0.59}]}, "the_modified_layer": {"about": "All in r²SCAN+rVV10, as means over each group. For the surface's own atoms, two numbers are the values before and after the modification. Bonds are judged by distance. A back bond joins two of the starting surface's atoms, other than H and terminal groups, and counts as broken once it's 25% longer or another atom has gone into it. ICOHP (more negative for a stronger covalent bond, and not a bond energy) and the bond order ICOBI come from our DFT code's own, still provisional projection, and compare only between bonds of the same elements. Bader's charges are left out where their basins are in doubt. Löwdin's depend on the projection, and show only trends.", "added_atoms": [{"atoms": "7 F, bonded to 1 Si", "height_over_those_Å": 0.71, "Bader_charge_e": -0.85, "Löwdin_charge_e": -0.47, "F–Si": {"length_Å": 1.578, "range_Å": [1.54, 1.61], "ICOHP_eV": -9.06, "ICOBI": 0.68}}, {"atoms": "4 F, bonded to 1 Si and 1 Ti, with at least one of those over 0.6 Å above it", "height_over_those_Å": 0.57, "Bader_charge_e": -0.86, "Löwdin_charge_e": -0.45, "F–Ti": {"length_Å": 2.195, "range_Å": [2.01, 2.33], "ICOHP_eV": -1.98, "ICOBI": 0.2}, "F–Si": {"length_Å": 1.651, "range_Å": [1.58, 1.78], "ICOHP_eV": -7.71, "ICOBI": 0.55}}, {"atoms": "3 F, bonded to 3 Ti", "height_over_those_Å": 0.67, "Bader_charge_e": -0.8, "Löwdin_charge_e": -0.47, "F–Ti": {"length_Å": 2.083, "range_Å": [2.06, 2.12], "ICOHP_eV": -2.4, "ICOBI": 0.26}}, {"atoms": "2 F, bonded to 1 Si and 1 Ti", "height_over_those_Å": 0.86, "Bader_charge_e": -0.86, "Löwdin_charge_e": -0.45, "F–Si": {"length_Å": 1.635, "ICOHP_eV": -7.9, "ICOBI": 0.57}, "F–Ti": {"length_Å": 2.232, "ICOHP_eV": -1.65, "ICOBI": 0.17}}, {"atoms": "1 F, bonded to 1 Si and 2 Ti, with at least one of those over 0.6 Å above it", "height_over_those_Å": 0.02, "Bader_charge_e": -0.85, "Löwdin_charge_e": -0.48, "F–Si": {"length_Å": 1.83, "ICOHP_eV": -5.19, "ICOBI": 0.38}, "F–Ti": {"length_Å": 2.245, "ICOHP_eV": -1.56, "ICOBI": 0.17}}, {"atoms": "1 F, bonded to 2 Ti", "height_over_those_Å": 1.16, "Bader_charge_e": -0.76, "Löwdin_charge_e": -0.48, "F–Ti": {"length_Å": 1.989, "ICOHP_eV": -3.35, "ICOBI": 0.39}}], "lowest_and_highest_added_atom_over_the_starting_top_Å": [-1.61, 2.93], "mean_distance_to_the_nearest_like_added_atom_Å": {"F": 2.47}, "the_surface's_atoms": [{"atoms": "1 lifted Si, bonded to 4 F of the added atoms", "rise_Å": 1.57, "Bader_charge_e": [-0.29, 3.4], "change_of_Löwdin_charge_e": 2.42, "back_bonds_an_atom": {"before": 4.0, "kept": 0.0, "broken": 4.0}}, {"atoms": "2 lifted Si, bonded to 5 F of the added atoms", "rise_Å": 2.88, "Bader_charge_e": [-0.68, 3.41], "change_of_Löwdin_charge_e": 2.29, "back_bonds_an_atom": {"before": 6.0, "kept": 0.0, "broken": 6.0}}, {"atoms": "5 Ti, bonded to 1 F of the added atoms", "rise_Å": 0.03, "Bader_charge_e": [1.24, 1.35], "change_of_Löwdin_charge_e": 0.14, "back_bonds_an_atom": {"before": 8.4, "kept": 5.6, "broken": 2.8, "new": {"Ti": 1.0, "Si": 1.8}}, "kept_back_bonds": {"to": "Si, Ti", "length_Å": [2.682, 2.702], "ICOHP_eV": [-1.64, -1.63], "ICOBI": [0.315, 0.324]}}, {"atoms": "4 Ti, bonded to 2 F of the added atoms", "rise_Å": 0.03, "Bader_charge_e": [1.24, 1.42], "change_of_Löwdin_charge_e": 0.09, "back_bonds_an_atom": {"before": 6.8, "kept": 5.2, "broken": 1.5, "new": {"Si": 0.8, "Ti": 0.2}}, "kept_back_bonds": {"to": "Si, Ti", "length_Å": [2.63, 2.641], "ICOHP_eV": [-1.93, -2.0], "ICOBI": [0.425, 0.445]}}, {"atoms": "2 Ti, bonded to 3 F of the added atoms", "rise_Å": 0.01, "Bader_charge_e": [1.27, 1.47], "change_of_Löwdin_charge_e": 0.14, "back_bonds_an_atom": {"before": 6.5, "kept": 4.0, "broken": 2.5, "new": {"Si": 1.0}}, "kept_back_bonds": {"to": "Si", "length_Å": [2.61, 2.553], "ICOHP_eV": [-2.0, -2.37], "ICOBI": [0.429, 0.527]}}], "broken_back_bonds_in_the_cell": 40}, "levels_eV": {"work_function_before_and_after": {"r²SCAN+rVV10": [4.5, 5.01], "RPBE": [4.3, 4.83], "rev-vdW-DF2": [4.58, 5.1]}, "its_change": {"r²SCAN+rVV10": 0.51, "RPBE": 0.53, "rev-vdW-DF2": 0.52}}, "other_structures": {"others_that_r²SCAN+rVV10_relaxed_to_within_0.01_to_0.2_eV_a_cell": 3}, "structure": {"about": "Relaxed in r²SCAN+rVV10, in Cartesian Å, and without its 48 deepest atoms.", "cell": [[12.547, 0.0, 0.0], [-1.763, 12.492, 0.0], [0.0, 0.0, 26.0]], "added": ["F 5.77 0.44 12.91", "F 7.49 10.61 12.60", "F 10.83 6.93 12.56", "F 5.19 10.04 12.29", "F 3.95 1.79 11.77", "F 9.20 8.30 11.46", "F 5.69 11.93 10.98", "F 6.25 1.71 10.71", "F 2.98 12.14 10.67", "F -0.70 7.90 10.65", "F 10.07 5.80 10.61", "F 6.34 9.28 10.41", "F 7.74 11.10 10.34", "F 1.58 4.06 9.59", "F 10.00 7.69 9.35", "F 4.53 12.49 8.40", "F 7.98 9.45 8.39", "F -0.88 6.25 8.37"], "others": ["Si 5.19 0.88 11.54", "Si 6.43 10.58 11.44", "Si 10.38 7.33 11.10", "Si 11.74 0.88 8.86", "Si 7.97 3.96 8.85", "Si 0.84 10.26 8.85", "Si 4.42 6.90 8.83", "Ti 8.45 11.48 8.50", "Ti -0.60 8.32 8.46", "Ti 2.93 4.97 8.45", "Ti 6.52 2.05 8.44", "Si 5.51 4.44 8.42", "Ti 9.66 5.66 8.42", "Ti 0.88 2.62 8.40", "Ti 6.07 8.68 8.40", "Si 1.79 0.13 8.39", "Ti 2.53 11.95 8.39", "Si 10.95 10.72 8.39", "Si 7.16 6.31 8.35", "Si 9.15 1.29 8.29", "Si 3.66 9.47 8.25", "Si 10.90 3.29 8.24", "Si 1.90 7.37 8.21", "Si 3.82 2.12 8.19", "Si 7.23 12.03 6.32", "Ti 0.08 10.94 6.32", "Ti 7.19 4.61 6.32", "Ti 11.56 6.35 6.31", "Ti 8.01 9.45 6.30", "Si 10.75 8.92 6.30", "Si 5.35 9.87 6.30", "Si 8.92 6.80 6.29", "Si 9.86 11.39 6.29", "Si 1.82 5.74 6.29", "Si 4.46 5.12 6.28", "Si -0.03 3.65 6.28", "Ti 10.82 1.53 6.28", "Ti 3.66 7.75 6.28", "Si 8.01 2.03 6.28", "Ti 6.25 0.03 6.28", "Si 0.95 1.07 6.28", "Si 6.34 7.27 6.27", "Si 2.74 10.45 6.27", "Si 0.82 8.35 6.27", "Si 5.35 2.62 6.27", "Si 9.87 4.21 6.26", "Si 3.57 0.58 6.26", "Ti 2.63 3.19 6.22"]}, "run_times": ["r²SCAN+rVV10 relaxation of the starting surface in our DFT code, with other functionals' single points, 2 runs (96 atoms): 1,681 to 2,673 s each on 16 vCPUs (AMD EPYC, Intel Xeon).", "r²SCAN+rVV10 relaxations of a gas in our DFT code, with other functionals' single points, 7 runs (1 to 5 atoms): 29 to 1,851 s each on 8 vCPUs (AMD EPYC).", "r²SCAN+rVV10 relaxations with the treatment undone, in our DFT code (96 atoms): 142 s on 32 vCPUs (AMD EPYC).", "r²SCAN+rVV10 relaxations of the surfaces that products leave behind, in our DFT code, with other functionals' single points, 2 runs (95 to 113 atoms): 4,772 to 8,125 s each on 32 vCPUs (Intel Xeon).", "basin hopping on the learned potentials PET-MAD-XS and PET-MAD-S (1.6), 3 runs (114 atoms): 2,439 to 3,515 s each on 16 vCPUs (AMD EPYC, Intel Xeon).", "random changes to structures, with no calculation: 7 s on 4 vCPUs (AMD EPYC).", "relaxations with a learned potential, and not DFT, 4 runs (114 atoms): 2 to 48 s each on one shared H100.", "r²SCAN+rVV10 relaxations of a coverage's candidates in our DFT code, with other functionals' single points, 2 runs (114 atoms): 2,996 to 7,623 s each on 32 vCPUs (AMD EPYC, Intel Xeon)."]}